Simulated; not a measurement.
{"formula": "AgV2(P2O7)2", "space_group": "P-1", "property": "band gap and magnetic moments under pressure", "method": {"name": "r²SCAN+U (U = 1 eV on V), from cells of slightly less and more volume with the shape and atoms relaxed, at 0 K", "program": "dft", "known_error": "In our tests of r²SCAN on nine mostly stiff crystals without moments, the gap's dE/d ln V was on average 1.0 eV from the measured one and its dE/dP 7 meV per GPa, though a soft crystal's error per GPa can be many times that, and those tests say nothing of a magnet's slopes."}, "notes": ["The remaining notes are on the crystal's structure and ground state.", "In our tests on oxides, the gap in r²SCAN with a U missed measured ones by 0.5 eV on average, and was about as often too wide as too narrow.", "r²SCAN+U can choose the wrong magnetic order, or give one to a crystal that really has none."], "caution": "The crystal's structure or ground state is in some doubt; see the notes after the results.", "values": {"gap_slope_with_pressure_meV_per_GPa": -15.9, "gap_slope_with_log_volume_eV": 1.13, "least_direct_gap_slope_with_log_volume_eV": 1.13, "log_moment_slope_with_log_volume": 0.12, "hydrostatic_bulk_modulus_GPa": 71.2}, "structure": {"cell": {"a": 4.79, "b": 6.894, "c": 8.062, "alpha": 90.46, "beta": 93.91, "gamma": 105.08}, "sites": [["Ag", "1a", 0, 0, 0], ["V", "1b", 0, 0, 0.5], ["V", "1e", 0.5, 0.5, 0], ["P", "2i", 0.0044, 0.6227, 0.7518], ["P", "2i", 0.3845, 0.7687, 0.2999], ["O", "2i", 0.0973, 0.7969, 0.6385], ["O", "2i", 0.1577, 0.3248, 0.1034], ["O", "2i", 0.1882, 0.9091, 0.3144], ["O", "2i", 0.2216, 0.5496, 0.3588], ["O", "2i", 0.2543, 0.5387, 0.8077], ["O", "2i", 0.3505, 0.1746, 0.5747], ["O", "2i", 0.4568, 0.7528, 0.1218]], "relaxed_in": "r²SCAN+U (U = 1 eV on V)", "starting_structure": "a guess, made by putting other elements into another crystal's structure, and relaxing or resizing it with learned potentials"}, "ground_state": {"method": "r²SCAN+U", "program": "dft", "energy_above_hull_meV_per_atom": 0, "band_gap_eV": 0.35, "magnetic_order": "ferromagnetic", "kind_of_order_is_decided_in_this_method": false}, "notes_on_the_results": {"notes": ["With 1% less and more volume (steps of 0.01 in ln V), and the shape and atoms relaxed, in the same magnetic order, the pressure changes by +0.70 and −0.73 GPa, which is a bulk modulus of 71.2 GPa. Each 1% of volume changes a by 0.35%, b by 0.05% and c by 0.53%, and the angles too.", "The r²SCAN+U gap changes by −10 meV when squeezed and by +12 meV when stretched, so dE/d ln V is 1.13 eV and dE/dP is −15.9 meV per GPa.", "The gap stays direct, so the least direct gap has nearly the same slope.", "The integral of the spin density's size, which is 0.16 μB per atom, changes by −0.12% when squeezed and by +0.12% when stretched, so d ln m/d ln V is 0.12. The net moment doesn't change.", "The remaining notes are on the crystal's structure and ground state.", "The magnetic order is undecided, since the lowest states are too close to rank with confidence."]}, "run_times": {"this_property": ["r²SCAN+U relaxation in a fixed cell, 11 runs (21 atoms, 160 k-points, spin-polarised): from 49 s (2 steps) to 3.1 min (7 steps) on 16 vCPUs (AMD EPYC), summing to 17 min.", "r²SCAN+U single point with band energies, 3 runs (21 atoms, 160 k-points, bands at 67 k-points, spin-polarised): 38 to 44 s each on 16 vCPUs (AMD EPYC), summing to 2.1 min.", "Together these used 5.2 vCPU-hours."]}}